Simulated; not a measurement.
{"formula": "Cs2PdI6", "space_group": "I4/mmm", "property": "electric field gradients and quadrupole couplings", "method": {"name": "r²SCAN+rVV10", "program": "dft", "known_error": "In our tests on 74 crystals, 83 quadrupole couplings of various elements lay typically 10% from the measured ones, and within 25% four times in five, though small ones can be far off."}, "notes": ["The gradients are for atoms at rest. Vzz is the tensor's principal value of largest size. A coupling is the size of eQVzz/h, for the isotope's tabulated quadrupole moment Q (Stone, IAEA, INDC(NDS)-0833, 2021). A site's number counts its element's sites in the structure's order.", "Spin–orbit coupling is left out, which can move the gradients at and beside I. In our tests it moved some heavy elements' by next to nothing, and Bi's in Bi₂Se₃ by over half.", "The remaining notes are on the crystal's structure and ground state.", "A real form can lie above another if it is made at high pressure or temperature. DFT can also misrank two forms, as r²SCAN puts rutile above anatase, and hcp Co above bcc.", "With spin–orbit coupling a gap in r²SCAN+rVV10 is usually too narrow, so it needn't be nearer the real one than the gap without."], "caution": "The crystal's structure or ground state is in some doubt; see the notes after the results.", "structure": {"cell": {"a": 8.949, "c": 9.039}, "sites": [["Cs", "4d", 0, 0.5, 0.25], ["Pd", "2a", 0, 0, 0], ["I", "4e", 0, 0, 0.3397], ["I", "8h", 0.2094, 0.2094, 0]], "relaxed_in": "r²SCAN+rVV10", "starting_structure": "a measured one from the Crystallography Open Database"}, "values": {"sites": {"Cs": {"Vzz_1e21_V_per_m2": 3.22, "asymmetry": 0.0, "isotope": "133Cs", "quadrupole_coupling_size_MHz": 0.267, "highest_NQR_line_MHz": 0.057}, "Pd": {"Vzz_1e21_V_per_m2": null}, "I1": {"Vzz_1e21_V_per_m2": 118, "asymmetry": 0.0, "Vzz_axis": "along c (along its bonds to I and Pd)", "isotope": "127I", "quadrupole_coupling_size_MHz": 1955, "highest_NQR_line_MHz": 586}, "I2": {"Vzz_1e21_V_per_m2": 59.1, "asymmetry": 0.01, "Vzz_axis": "at right angles to c (towards a neighbouring Pd)", "isotope": "127I", "quadrupole_coupling_size_MHz": 983, "highest_NQR_line_MHz": 295}}}, "ground_state": {"method": "r²SCAN+rVV10", "program": "dft", "energy_above_hull_meV_per_atom": 16, "magnetic_order": "none"}, "notes_on_the_results": {"notes": ["In 10²¹ V/m², Vzz comes out as −1.94 (asymmetry 0.00) at Pd. That isn't given as a value, since it's what is left of large parts that cancel, on which our codes have disagreed.", "By Löwdin's projections, I1's p orbital along the axis of Vzz holds 1.21 electrons, and the two across it 1.92 each on average; I2's p orbital along the axis of Vzz holds 1.51 electrons, and the two across it 1.85 each on average. These counts move charge from anions to cations, so they compare only between sites with like neighbours, and to about 0.03 electron. In our tests such counts followed large changes of a gradient, but not always those of about 10%.", "The remaining notes are on the crystal's structure and ground state.", "The crystal lies 16 meV per atom above another structure of this formula, a measured one (COD 4300059) in space group Fm-3m.", "In r²SCAN+rVV10, a gap as narrow as this crystal's is often half the real one, or less."]}, "run_times": {"this_property": ["r²SCAN+rVV10 single point with electric field gradients (9 atoms, 5×5×5 k-mesh): 20 s on 4 vCPUs (AMD EPYC).", "r²SCAN+rVV10 single point (9 atoms, 5×5×5 k-mesh): 26 s on 4 vCPUs (AMD EPYC).", "Together these used 3.1 vCPU-minutes."]}}